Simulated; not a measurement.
{"formula": "CdS", "space_group": "P6_3mc", "property": "point defect", "of": {"defect": "S on Cd's site", "site": ["Cd", "2b", "1/3", "2/3", 0.1665]}, "method": {"name": "HSE06 supercell at one k-point, with the atoms held where r²SCAN+rVV10 left them after a search in PBEsol, and corrected for its size", "program": "VASP 6.6.1, with our DFT code for the band gap and the permittivities, and pydefect 0.10.1 for the correction"}, "notes": ["Charges from +4 to −2 were calculated, in a supercell of 84 atoms whose images lie 11.0 Å apart. There, at one mean-value k-point, away from Γ, VASP relaxed 29 defect structures with PBEsol, and then, with r²SCAN+rVV10, the best at each charge that the defect held. A relaxation stops, often at its first step in the second functional, once it is predicted to gain under 4 meV more in the first or 8 meV in the second, and that gain is counted. One that runs out of steps may have up to 50 meV left. The size correction (after Kumagai and Oba) uses a static permittivity of 8.8 to 8.9 by axis. Of three sites it is on the one that is lowest at a charge of +4, by 0.09 and 0.16 eV in PBEsol. Its other charges were started only there, and on another site its levels may differ.", "Only the nearest neighbours are listed, so longer bonds may be left out.", "The remaining notes are on the crystal's structure and ground state.", "A crystal with this formula and space group has been made, but this one began from another, predicted structure, and needn't have the same arrangement of atoms.", "The gap in r²SCAN+rVV10 is typically 20 to 30% too narrow, by our tests."], "caution": "Some of these results are doubtful; see the notes after them.", "structure": {"cell": {"a": 4.139, "c": 20.245}, "sites": [["Cd", "2a", 0, 0, 0], ["Cd", "2b", "1/3", "2/3", 0.1665], ["Cd", "2b", "1/3", "2/3", 0.8332], ["S", "2a", 0, 0, 0.1252], ["S", "2b", "1/3", "2/3", 0.2917], ["S", "2b", "1/3", "2/3", 0.9584]], "relaxed_in": "r²SCAN+rVV10", "starting_structure": "a calculated one from the Alexandria database"}, "values": {"host_band_gap_eV": 2.17, "stable_charges": [2, 1, 0, -1, -2], "transition_levels": [{"charges": "+2/+1", "above_valence_band_eV": 0.29, "below_conduction_band_eV": 1.88}, {"charges": "+1/0", "above_valence_band_eV": 0.84, "below_conduction_band_eV": 1.33}, {"charges": "0/-1", "above_valence_band_eV": 1.85, "below_conduction_band_eV": 0.32}, {"charges": "-1/-2", "above_valence_band_eV": 1.98, "below_conduction_band_eV": 0.19}]}, "ground_state": {"method": "r²SCAN+rVV10", "program": "our DFT code", "energy_above_hull_meV_per_atom": 0, "magnetic_order": "none"}, "notes_on_the_results": {"notes": ["VASP then ran HSE06 on five of the defect's structures and on the perfect cell, with the atoms held. Those are the states that were stable in r²SCAN or might become so, and the hybrid hasn't tested any other charge. The valence-band top is the perfect cell's highest level, moved by r²SCAN's step from its k-point to the true top, and the gap of 2.2 eV is HSE06's by our DFT code.", "As the Fermi level rises through the gap, the defect's charge goes from +2 to +1, then 0, then −1, then −2. (+2/+1) lies 0.29 eV above the valence-band top and 1.88 eV below the conduction-band bottom. (+1/0) lies 0.84 eV above the valence-band top and 1.33 eV below the conduction-band bottom. (0/−1) lies 1.85 eV above the valence-band top and 0.32 eV below the conduction-band bottom. (−1/−2) lies 1.98 eV above the valence-band top and 0.19 eV below the conduction-band bottom.", "Counting from the valence-band top, the study from r²SCAN+rVV10's energies, in the same gap, has (+2/+1) at 0.20 eV; (+1/0) at 0.78 eV; (0/−1) at 1.74 eV; (−1/−2) at 1.85 eV.", "At a charge of +2, it has 3 S at 2.11 to 2.19 Å, where Cd had 4 S at 2.53 Å (of which 1 S is now 2.90 Å away). At a charge of +1, with one unpaired electron and 81% of the atoms' spin on three S, it has 2 S at 2.10 Å, where Cd had 4 S at 2.53 Å (of which 2 S are now 2.89 to 2.93 Å away), and lies 0.5 Å off the site. At a charge of 0, it has 3 S at 2.21 to 2.59 Å, where Cd had 4 S at 2.53 Å (of which 1 S is now 3.32 Å away), and lies 0.9 Å off the site. At a charge of −1, with one unpaired electron and 62% of the atoms' spin on one S, it has 1 S at 2.10 Å, where Cd had 4 S at 2.53 Å (of which 3 S are now 2.81 to 3.37 Å away), and lies 1.2 Å off the site. At a charge of −2, it has 1 S at 2.16 Å and 1 Cd at 2.57 Å, where Cd had 4 S at 2.53 Å (of which 3 S are now 3.02 to 3.64 Å away), and lies 1.9 Å off the site, and one S atom has moved 1.2 Å away from the defect's site.", "At a charge of +2, HSE06 leaves a force of 0.7 eV/Å, net of any in the perfect cell, on an atom, so that state might gain up to some tenths of an eV by relaxing.", "That near the valence-band top, and at so high a charge, (+2/+1) may not lie in the gap at all, given the error of the correction for the cell's size. That near the conduction-band bottom, and at so high a charge, (−1/−2) may not lie in the gap at all, given the error of the correction for the cell's size.", "The charge −1 is stable by only 0.06 eV, which is within this method's error, so it may not be stable at all."], "on_the_method": {"known_error": "This sort of defect wasn't checked systematically, but donors' levels deeper than 0.1 eV were 0.3 eV from measured ones on average, and anion vacancies' 0.5 eV."}}, "run_times": {"this_property": ["Our DFT code, r²SCAN single point, 2 runs (12 atoms): 14 s (72 k-points) and 17 s (162 k-points) on 4 vCPUs (Intel Xeon).", "Our DFT code, r²SCAN single point with band energies, 2 runs (12 atoms, 72 k-points): 14 s (bands at 3 k-points) and 25 s (bands at 32 k-points) on 4 vCPUs (Intel Xeon).", "Our DFT code, HSE06 single point (12 atoms, 72 k-points): 48 s on 16 vCPUs (AMD EPYC).", "Our DFT code, r²SCAN single point with band energies (12 atoms, 98 k-points, bands at 4 k-points): 17 s on 4 vCPUs (AMD EPYC).", "Our DFT code, r²SCAN DFPT Γ-point phonons, permittivity and Born charges with their ground state (12 atoms, 98 k-points, 200-point k-mesh for the density and further k-points of its own for the field's response): 59 s on 16 vCPUs (AMD EPYC).", "pydefect, finite-size charge corrections, 31 runs: 2 to 3 s each on 4 vCPUs, summing to 72 s.", "Its runs, timed or not, include those on the perfect crystal, and the semilocal search for the defect's structures."]}}